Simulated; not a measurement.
{"formula": "LiNiIrF6", "space_group": "P4_2nm", "property": "effective masses", "method": {"name": "r²SCAN+U without spin–orbit coupling or phonons, as the bare bands' conductivity masses, averaged over each edge's carriers at 300 K", "program": "The DFT code and BoltzTraP2 26.3.1"}, "notes": ["A carrier's mass is the harmonic mean over directions.", "The distance to the next band is the least at one k-point, among the states within 0.1 eV of the edge.", "The masses are averaged over magnetic domains.", "Spin–orbit coupling on its heavy atoms can change the masses markedly.", "The moments are held in their order, which a real crystal may have lost at 300 K. Another order, even of nearly the same energy, can halve or double a heavy mass.", "These masses can depend strongly on the U, and with the same U two codes differed by a quarter in one of our tests. Real carriers in such a crystal may hop as small polarons, which are left out.", "The remaining notes are on the crystal's structure and ground state.", "In our tests on five chlorides and bromides, the gap in r²SCAN with a U was up to 1.5 eV too narrow. We have tested no fluoride, whose gap may be several eV too narrow.", "With spin–orbit coupling a gap in r²SCAN+U is usually too narrow, so it needn't be nearer the real one than the gap without.", "r²SCAN+U can choose the wrong magnetic order, or give one to a crystal that really has none."], "caution": "Some of these results are doubtful; see the notes after them.", "values": {"electron_mass_mₑ": 13, "electron_masses_by_direction_mₑ": {"in the ab plane": 15, "along c": 11}, "electron_density_of_states_mass_mₑ": 15, "effective_density_of_conduction_states_at_300_K_per_cm3": 1.5e+21, "distance_to_the_next_conduction_band_of_its_spin_eV": 0.0, "hole_mass_mₑ": 16, "hole_masses_by_direction_mₑ": {"in the ab plane": 13, "along c": 32}, "hole_density_of_states_mass_mₑ": 10, "effective_density_of_valence_states_at_300_K_per_cm3": 8.3e+20, "distance_to_the_next_valence_band_of_its_spin_eV": 0.0}, "structure": {"cell": {"a": 4.649, "c": 9.297}, "sites": [["Li", "2a", 0, 0, 0], ["Ni", "2a", 0, 0, 0.3297], ["Ir", "2a", 0, 0, 0.6659], ["F", "4c", 0.1941, 0.1941, 0.498], ["F", "4c", 0.1946, 0.1946, 0.1645], ["F", "4c", 0.1953, 0.1953, 0.8332]], "relaxed_in": "r²SCAN+U (U = 2.4 eV on Ni)", "starting_structure": "a calculated one from the Alexandria database"}, "ground_state": {"method": "r²SCAN+U", "program": "dft", "energy_above_hull_meV_per_atom": 19, "magnetic_order": "antiferromagnetic"}, "notes_on_the_results": {"notes": ["The magnetic cell is twice as large as the crystal's primitive cell. That folds the bands, so the next band can be the same one, brought from another wavevector.", "The remaining notes are on the crystal's structure and ground state.", "The ground state's band edges weren't searched for again with spin–orbit coupling, so its gap with that may be too wide."], "on_the_method": {"known_error": "We have no test on magnets or on bands as narrow as its electrons' and holes', whose masses depend strongly on the functional and the U, and whose real carriers often hop as small polarons."}}, "run_times": {"this_property": ["r²SCAN+U single point with band energies, 6 runs (36 atoms, 96 k-points, spin-polarised): from 67 s (bands at 1 k-point) to 7.3 min (bands at 320 k-points) on 16 vCPUs, summing to 18 min.", "BoltzTraP2, band interpolation and Boltzmann transport (36 atoms, 40 bands, 348 irreducible k-points): 11 s on 4 vCPUs (AMD EPYC).", "Together these used 4.9 vCPU-hours."]}}